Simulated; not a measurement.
{"material": "amorphous SiO₂/largely crystalline HfO₂ with an oxide layer of 50% Bi and 50% Ge", "family": "dipole layers between amorphous silica and largely crystalline hafnia", "design": {"dopant": "Ge", "codopant": "Bi", "share": 50}, "added_cations_1e14_per_cm2": {"Bi": 3.63, "Ge": 3.63}, "method": "Learned potentials made this structure. NEP89 quenched the two films, and PET-MAD relaxed them, and then, with every mass set to 25 u, melted the middle of the stack at 5000 K, held it at 3200 K for 4.5 ps, cooled it to 1400 K in 9 ps and then to 100 K, and relaxed it. r²SCAN at 500 eV (PAW, Γ point, dipole correction) then relaxed it for up to 12 steps, towards 0.12 eV/Å. Atoms tagged 0 stayed where the potentials put them, and those tagged 2 moved as one body. The undoped stacks' and crystalline oxides' values were calculated beforehand in the DFT code, with the same PAW files. A threshold shift is the vacuum step of a blank, which is the same stack with a layer of HfO₂, less this stack's.", "check_against_measurements": "This method missed its check: for six elements, differences between mean shifts were 0.32 V off, where 0.25 was allowed and predicting no change gives 0.44. That supports a large change's direction, and not its size. The other quantities are unchecked. No measured shift was compared for Bi. No measured shift was compared for Ge.", "limits": "There is no silicon channel, gate metal or fixed charge, and the layer was put at the interface by hand. The potentials have no explicit long-range electrostatics. PET-MAD's energies favour large dipoles more than r²SCAN's do, so it probably exaggerates differences between layers. The slab's free faces can set its gap. The melt's height is fixed by an assumed volume for each oxide, which the added thickness mostly repeats.", "note": "This is one small glass. Its step scatters from glass to glass by 0.6 to 1.2 V, depending on the layer, so only the mean of many is a prediction. A state's shares are as the DFT code divides it among the atoms, and another division would give other shares.", "zero_of_the_shifts": "The blank only adds HfO₂ to HfO₂, which should shift nothing, yet its vacuum step lies 0.26 ± 0.05 V from that of the stack with no layer, for an unknown cause. So the zero of these shifts is unsure by about that much, and those from the blank were mostly more negative than the measured ones.", "threshold_shift_of_all_cells_V": {"mean": -0.493, "standard_error": 0.067, "cells": 128, "mean_from_the_stack_with_no_layer": -0.228}, "r2SCAN": {"vacuum_step_hafnia_less_silica_eV": -0.281, "slab_gap_eV": 3.061, "highest_filled_state_shares": {"Si": 0.0, "O": 0.95, "Hf": 0.05, "Bi": 0.0, "Ge": 0.0}, "lowest_empty_state_shares": {"Si": 0.03, "O": 0.41, "Hf": 0.0, "Bi": 0.54, "Ge": 0.02}, "threshold_shift_V": -1.324, "largest_force_left_eV_per_angstrom": 0.106, "dopants": {"Bi": {"effective_coordination_number": 3.28, "oxygen_bond_angstrom": 2.154, "share_of_its_oxygens_on_Si": 0.43, "share_of_its_oxygens_on_Hf": 0.43}, "Ge": {"effective_coordination_number": 3.95, "oxygen_bond_angstrom": 1.735, "share_of_its_oxygens_on_Si": 0.53, "share_of_its_oxygens_on_Hf": 0.2}}, "Si_O_Si_bridges": 40, "oxygens_on_one_Si": 16, "O_O_bonds": 0}, "structure_from_the_learned_potentials": {"cell_angstrom": [10.5, 10.5, 30.0], "elements": "Si Si O O Si O O Si O Si Si Si O O O O Si Si O O O O Si O O O O O Si O Si O O O O O Si O Si O Si O O O O O O O O O Si O Si Si Si Si O Si O O O O O Si Si O O O O O O Si O Hf O Hf O O O O O O O O O Hf O Hf Hf O O O O O O Hf Hf O Hf Hf O O O O O O Hf Hf O Hf Hf Hf O O Hf O Hf O O Hf O Hf O O Hf Hf O Hf O O O O O O Hf O O O O Hf O Hf O O Bi O Ge Bi O O Ge O O Ge O O Bi O O Ge Bi O O O O O", "tags": "0110000100011010001011010101101001010110101110000001011100011110110101012221211111212112122112121111211222211121222122222222121122211122112211111111111111111111111111", "positions_angstrom": [[4.136, 7.156, 6.635], [4.4, 2.574, 14.454], [7.492, 2.734, 11.442], [8.192, 3.64, 8.954], [0.783, 10.255, 6.287], [3.46, 0.611, 9.319], [5.888, 6.121, 8.854], [2.787, 6.576, 11.03], [10.328, 5.417, 8.232], [1.398, 2.364, 6.781], [1.23, 7.497, 6.206], [4.102, 8.601, 16.918], [4.645, 3.048, 15.975], [1.045, 3.868, 6.357], [2.523, 2.76, 10.312], [9.166, 0.664, 9.152], [3.33, 0.616, 7.712], [4.938, 7.411, 9.251], [3.173, 9.3, 18.097], [4.761, 0.127, 7.173], [7.244, 8.185, 15.41], [8.958, 4.89, 11.232], [5.347, 4.935, 7.832], [3.182, 0.642, 11.904], [4.253, 4.158, 8.741], [3.109, 8.136, 15.718], [7.31, 9.97, 7.388], [1.46, 6.581, 10.096], [9.088, 8.207, 11.246], [4.71, 5.647, 6.516], [8.642, 3.486, 10.509], [0.608, 2.029, 8.162], [0.932, 1.259, 5.652], [1.047, 0.593, 10.35], [3.703, 7.352, 8.194], [3.318, 5.066, 11.086], [5.804, 9.42, 7.456], [4.995, 3.062, 10.992], [1.674, 3.074, 14.387], [8.168, 1.87, 7.007], [10.475, 1.494, 9.551], [9.794, 10.191, 6.884], [5.723, 2.677, 13.483], [2.008, 9.604, 13.694], [2.412, 7.097, 12.496], [0.265, 6.257, 5.763], [1.03, 7.616, 7.836], [5.348, 8.243, 6.388], [2.071, 10.156, 7.306], [5.714, 8.797, 8.96], [7.937, 3.423, 7.38], [10.014, 2.658, 10.551], [8.584, 0.428, 7.63], [2.553, 1.153, 10.52], [3.764, 3.793, 10.241], [6.19, 9.259, 14.878], [6.418, 3.913, 7.203], [10.377, 4.962, 6.67], [2.784, 7.264, 5.778], [4.147, 7.435, 10.648], [5.59, 8.941, 13.391], [10.426, 8.502, 12.112], [6.36, 4.983, 12.267], [0.256, 6.779, 9.001], [2.592, 0.561, 13.431], [8.192, 9.565, 11.202], [2.973, 2.084, 7.082], [9.555, 7.583, 9.784], [0.846, 8.879, 5.436], [4.957, 7.382, 17.542], [8.918, 4.305, 6.425], [6.126, 3.398, 12.082], [3.687, 0.338, 24.5], [10.307, 7.336, 23.036], [6.173, 2.086, 22.736], [8.597, 5.628, 20.482], [6.171, 5.585, 22.744], [2.453, 7.46, 20.284], [7.653, 0.274, 20.222], [7.572, 3.87, 20.82], [4.483, 4.773, 18.601], [4.667, 0.415, 20.991], [0.922, 9.084, 22.744], [3.872, 1.012, 14.35], [0.92, 5.587, 22.75], [3.706, 9.223, 20.246], [10.059, 3.794, 20.949], [2.394, 2.087, 24.128], [6.431, 0.59, 18.662], [8.936, 3.835, 24.505], [8.897, 2.091, 22.541], [7.146, 0.098, 14.318], [10.004, 0.348, 20.969], [3.65, 2.093, 22.544], [7.65, 7.452, 20.651], [10.307, 3.836, 23.033], [3.535, 2.078, 20.396], [5.016, 2.024, 18.938], [3.247, 3.924, 17.119], [8.838, 2.036, 20.421], [6.172, 9.085, 22.741], [2.345, 0.351, 20.06], [0.677, 7.272, 14.589], [3.648, 9.084, 22.548], [3.685, 3.835, 24.503], [8.894, 5.585, 22.548], [2.393, 5.585, 24.133], [0.824, 7.136, 19.182], [0.007, 9.084, 18.982], [8.942, 9.136, 20.375], [2.393, 9.084, 24.132], [0.846, 3.825, 19.412], [8.936, 0.338, 24.495], [8.934, 7.336, 24.506], [7.642, 9.084, 24.129], [10.126, 7.299, 20.872], [10.31, 0.336, 23.028], [6.495, 3.834, 24.554], [3.644, 5.585, 22.546], [7.644, 2.087, 24.125], [3.684, 7.335, 24.501], [5.06, 0.336, 23.03], [6.497, 0.338, 24.554], [1.244, 3.834, 24.56], [3.49, 5.525, 20.317], [7.642, 5.584, 24.131], [10.315, 2.103, 18.951], [6.206, 3.792, 19.34], [1.247, 0.337, 24.554], [1.244, 7.338, 24.564], [6.494, 7.336, 24.557], [1.394, 1.622, 13.669], [10.025, 5.474, 19.012], [2.047, 5.4, 18.779], [5.056, 3.835, 23.029], [8.896, 9.082, 22.546], [4.849, 3.844, 20.903], [8.053, 7.255, 12.06], [0.922, 2.088, 22.741], [5.057, 7.334, 23.03], [2.304, 3.828, 20.808], [6.269, 7.468, 19.08], [4.895, 7.177, 20.647], [2.632, 5.42, 15.999], [1.185, 0.402, 18.272], [2.422, 2.639, 18.562], [7.991, 5.602, 12.52], [9.55, 4.228, 15.443], [8.379, 5.352, 14.173], [7.131, 5.583, 18.903], [1.23, 8.149, 13.185], [7.557, 2.382, 18.811], [3.179, 3.476, 13.832], [8.256, 0.861, 15.57], [9.546, 10.248, 15.994], [5.114, 9.587, 16.061], [8.973, 8.285, 16.607], [0.827, 7.336, 17.191], [0.489, 4.088, 13.972], [1.871, 6.947, 15.873], [6.497, 10.341, 12.119], [1.72, 2.918, 16.009], [5.447, 9.37, 19.21], [7.861, 8.716, 18.426], [8.726, 2.374, 14.927], [7.114, 0.695, 16.844]]}, "structure_after_r2SCAN": {"cell_angstrom": [10.5, 10.5, 30.0], "elements": "Si Si O O Si O O Si O Si Si Si O O O O Si Si O O O O Si O O O O O Si O Si O O O O O Si O Si O Si O O O O O O O O O Si O Si Si Si Si O Si O O O O O Si Si O O O O O O Si O Hf O Hf O O O O O O O O O Hf O Hf Hf O O O O O O Hf Hf O Hf Hf O O O O O O Hf Hf O Hf Hf Hf O O Hf O Hf O O Hf O Hf O O Hf Hf O Hf O O O O O O Hf O O O O Hf O Hf O O Bi O Ge Bi O O Ge O O Ge O O Bi O O Ge Bi O O O O O", "tags": "0110000100011010001011010101101001010110101110000001011100011110110101012221211111212112122112121111211222211121222122222222121122211122112211111111111111111111111111", "positions_angstrom": [[4.136, 7.156, 6.635], [4.55, 2.463, 14.405], [7.573, 2.709, 11.407], [8.192, 3.64, 8.954], [0.783, 10.255, 6.287], [3.46, 0.611, 9.319], [5.888, 6.121, 8.854], [2.804, 6.55, 11.009], [10.328, 5.417, 8.232], [1.398, 2.364, 6.781], [1.23, 7.497, 6.206], [4.349, 8.463, 16.854], [4.873, 2.971, 15.893], [1.045, 3.868, 6.357], [2.58, 2.734, 10.371], [9.166, 0.664, 9.152], [3.33, 0.616, 7.712], [4.938, 7.411, 9.251], [3.42, 9.123, 18.047], [4.761, 0.127, 7.173], [7.438, 8.07, 15.318], [9.007, 4.892, 11.223], [5.347, 4.935, 7.832], [3.214, 0.551, 11.892], [4.253, 4.158, 8.741], [3.361, 7.992, 15.645], [7.31, 9.97, 7.388], [1.48, 6.549, 10.072], [9.14, 8.185, 11.282], [4.71, 5.647, 6.516], [8.696, 3.495, 10.492], [0.608, 2.029, 8.162], [0.932, 1.259, 5.652], [1.061, 0.582, 10.349], [3.703, 7.352, 8.194], [3.359, 5.054, 11.085], [5.804, 9.42, 7.456], [5.082, 3.082, 10.963], [1.844, 3.013, 14.402], [8.168, 1.87, 7.007], [10.488, 1.478, 9.55], [9.794, 10.191, 6.884], [5.848, 2.537, 13.404], [2.093, 9.536, 13.739], [2.45, 7.069, 12.471], [0.265, 6.257, 5.763], [1.03, 7.616, 7.836], [5.348, 8.243, 6.388], [2.071, 10.156, 7.306], [5.714, 8.797, 8.96], [7.937, 3.423, 7.38], [10.071, 2.676, 10.521], [8.584, 0.428, 7.63], [2.573, 1.126, 10.543], [3.809, 3.777, 10.257], [6.366, 9.128, 14.804], [6.418, 3.913, 7.203], [10.377, 4.962, 6.67], [2.784, 7.264, 5.778], [4.148, 7.435, 10.638], [5.727, 8.828, 13.33], [10.496, 8.511, 12.115], [6.46, 4.934, 12.331], [0.256, 6.779, 9.001], [2.688, 0.483, 13.445], [8.234, 9.521, 11.191], [2.973, 2.084, 7.082], [9.576, 7.565, 9.806], [0.846, 8.879, 5.436], [5.249, 7.275, 17.47], [8.918, 4.305, 6.425], [6.22, 3.362, 12.062], [4.064, 0.312, 24.396], [10.683, 7.31, 22.932], [6.55, 2.061, 22.632], [8.945, 5.601, 20.386], [6.547, 5.56, 22.64], [2.803, 7.414, 20.238], [8.0, 0.23, 20.14], [7.926, 3.835, 20.707], [4.824, 4.715, 18.494], [5.051, 0.39, 20.866], [1.298, 9.059, 22.64], [4.004, 0.907, 14.322], [1.296, 5.561, 22.646], [4.046, 9.178, 20.169], [10.408, 3.763, 20.851], [2.77, 2.061, 24.024], [6.732, 0.552, 18.624], [9.312, 3.809, 24.401], [9.273, 2.066, 22.437], [7.294, -0.013, 14.238], [10.366, 0.325, 20.857], [4.026, 2.068, 22.44], [7.994, 7.427, 20.55], [10.683, 3.81, 22.929], [3.896, 2.052, 20.304], [5.351, 2.008, 18.838], [3.537, 3.9, 17.074], [9.186, 1.998, 20.322], [6.548, 9.06, 22.637], [2.714, 0.322, 19.949], [0.815, 7.177, 14.571], [4.024, 9.058, 22.444], [4.061, 3.81, 24.399], [9.27, 5.559, 22.444], [2.769, 5.559, 24.029], [1.187, 7.121, 19.106], [0.384, 9.073, 18.909], [9.302, 9.108, 20.278], [2.769, 9.059, 24.028], [1.192, 3.805, 19.336], [9.312, 0.313, 24.391], [9.31, 7.31, 24.402], [8.018, 9.059, 24.025], [10.477, 7.272, 20.77], [10.686, 0.311, 22.924], [6.871, 3.809, 24.45], [4.021, 5.559, 22.442], [8.02, 2.061, 24.021], [4.061, 7.309, 24.397], [5.436, 0.311, 22.926], [6.873, 0.312, 24.45], [1.621, 3.809, 24.456], [3.856, 5.494, 20.228], [8.018, 5.559, 24.027], [10.664, 2.076, 18.854], [6.568, 3.762, 19.232], [1.623, 0.311, 24.45], [1.62, 7.312, 24.46], [6.87, 7.311, 24.453], [1.514, 1.56, 13.701], [10.377, 5.446, 18.926], [2.402, 5.381, 18.69], [5.432, 3.81, 22.925], [9.272, 9.056, 22.442], [5.217, 3.821, 20.799], [8.168, 7.223, 12.155], [1.298, 2.062, 22.637], [5.433, 7.308, 22.926], [2.656, 3.809, 20.719], [6.618, 7.433, 18.98], [5.26, 7.136, 20.549], [2.816, 5.314, 15.889], [1.508, 0.383, 18.185], [2.762, 2.608, 18.496], [8.093, 5.559, 12.576], [9.693, 4.082, 15.447], [8.534, 5.259, 14.203], [7.483, 5.552, 18.793], [1.289, 8.115, 13.183], [7.9, 2.328, 18.707], [3.336, 3.367, 13.781], [8.434, 0.747, 15.466], [9.749, 10.145, 15.817], [5.315, 9.485, 15.991], [9.22, 8.18, 16.453], [1.059, 7.275, 17.115], [0.658, 4.03, 13.997], [2.08, 6.852, 15.798], [6.543, 10.304, 12.108], [1.941, 2.848, 16.016], [5.757, 9.314, 19.086], [8.215, 8.668, 18.315], [8.858, 2.276, 14.811], [7.33, 0.609, 16.77]]}, "run_times": ["melt and quench of 2 cells with the learned potential PET-MAD, 64 runs (166 atoms): 2,166 to 7,622 s each on 4 vCPUs (AMD EPYC, Intel Xeon).", "r²SCAN relaxation, 128 runs (166 atoms): 136 to 1,329 s each on 16 vCPUs (AMD EPYC, Intel Xeon).", "HSE06 single point, 4 runs (166 atoms): 404 to 640 s each on 16 vCPUs (AMD EPYC, Intel Xeon)."]}